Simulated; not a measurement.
{"formula": "HfRh6Ge3P", "space_group": "P-6m2", "property": "orbital make-up of the electronic states", "method": {"name": "r²SCAN, with Löwdin's projections of the states", "program": "our DFT code", "known_error": "In our tests on 61 crystals, our DFT code and VASP agreed within 0.05 eV on a centre and 1 point on a share nine times in ten, but another choice of orbitals often changes a share by 10 to 60% of itself, and typically moves a centre by 0.1 eV, or by 0.3 for an early metal's d and 0.7 for a metal's p."}, "notes": ["Our DFT code projects the states on free atoms' orbitals, made orthogonal by Löwdin's method, and our own script averages over energy, so counts and shares are approximate.", "A shell's centre is the mean energy of the middle 80% of its filled states, over all its element's atoms, and its marks are the means around their 10% and 90% points. Its count includes its share of the bonds, so a formally empty shell has one too.", "Energies are from the Fermi level, and states are counted down to −12 eV, or −17 for Hf 5d, Ge 4s, Ge 4p and P 3p. A shell may have gaps between its marks, so its centre is a mean and needn't be a level. Weight in a distant band can pull a mark far out, and the centre too.", "Densities of states are of both spins, and are converged to about 5%, except beside narrow peaks and in dips. Those at the Fermi level are averaged over about 0.1 eV, so beside a steep edge they take in its tail.", "The rest of the states lies in shells that aren't named, such as most elements' outer s, or in no orbital, as between the atoms. Most metals' empty p shells aren't projected on, so their neighbours' counts and shares take in part of that weight.", "These states are calculated without spin–orbit coupling, which would split Hf 5d."], "structure": {"cell": {"a": 7.037, "c": 3.759}, "sites": [["Hf", "1a", 0, 0, 0], ["Rh", "3j", 0.5272, 0.4728, 0], ["Rh", "3k", 0.1986, 0.8014, 0.5], ["Ge", "3k", 0.8059, 0.1941, 0.5], ["P", "1c", "1/3", "2/3", 0]], "relaxed_in": "r²SCAN", "starting_structure": "a calculated one, made by putting other elements into a structure from the Materials Project or the Crystallography Open Database and relaxing it with the learned potential PET-OMat"}, "values": {"filled_shells": {"Hf 5d": {"electrons_per_atom": 2.8, "centre_eV": -3.0, "lower_mark_eV": -7.2, "upper_mark_eV": -0.7}, "Rh 4d": {"electrons_per_atom": 8.3, "centre_eV": -3.14, "lower_mark_eV": -5.8, "upper_mark_eV": -1.2}, "Ge 4s": {"electrons_per_atom": 1.3, "centre_eV": -9.83, "lower_mark_eV": -11.6, "upper_mark_eV": -4.6}, "Ge 4p": {"electrons_per_atom": 2.7, "centre_eV": -4.43, "lower_mark_eV": -7.2, "upper_mark_eV": -1.5}, "P 3p": {"electrons_per_atom": 3.4, "centre_eV": -5.93, "lower_mark_eV": -7.2, "upper_mark_eV": -2.0}}, "states_at_the_fermi_level_per_eV_per_atom": 0.46, "mean_states_per_eV_per_atom_in_ranges_from_the_fermi_level": {"−1.5 to 0 eV": 0.54, "−0.3 to 0 eV": 0.36, "0 to 0.3 eV": 0.51, "0 to 1.5 eV": 0.47}, "shares_at_the_fermi_level_percent": {"Rh 4d": 59, "Hf 5d": 15, "Ge 4p": 11, "P 3p": 7, "Ge 4s": 2, "the rest": 5}, "states_at_the_fermi_level_per_eV_per_atom_of_its_element": {"Hf 5d": 0.77, "Rh 4d": 0.5, "Ge 4s": 0.039, "Ge 4p": 0.19, "P 3p": 0.37}}, "ground_state": {"method": "r²SCAN", "program": "our DFT code", "energy_above_hull_meV_per_atom": 72, "magnetic_order": "none"}, "notes_on_the_results": {"notes": ["Within 1.5 eV of the Fermi level the density of states, per eV and atom and averaged over about 0.1 eV, is highest (1.28) at the lower end of that range. Within 1.5 eV of the Fermi level it is lowest (0.31) at +1.15 eV."]}, "run_times": {"this_property": ["Our DFT code, r²SCAN single point with density of states (11 atoms, 360 k-points, 2,178-point k-mesh for the density of states): 38 s on 16 vCPUs (AMD EPYC)."]}}